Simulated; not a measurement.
{"formula": "Sr6GaN", "space_group": "C2/m", "property": "one free layer's structure and bands, and the energy to peel it off the crystal", "method": {"name": "r²SCAN+rVV10", "program": "dft", "known_error": "Layers with moments or a Hubbard U are all but untested against measurement, and in our tests of r²SCAN+rVV10 on others its exfoliation energies lay within the wide scatter of measurements for three crystals and 35% under the one measurement for a fourth, and of gapless layers only graphene has been compared, whose work function it put 0.3 eV too low."}, "notes": ["Energies are for each Å² that the layer has in the crystal.", "The layer's values leave out spin–orbit coupling.", "The free layer keeps the order of spins that it has within the crystal, and no other was tried.", "r²SCAN can give a metal moments that the real one lacks, so the layer's may be false, and so may the bands that it has with them.", "The layer was relaxed with about 14 Å of vacuum between its images, keeping its symmetry, and wasn't tested for distortions or unstable vibrations. Its cell is converged to about 0.3% by its stress, with any steps made between relaxations in fixed cells.", "The space group and the ground state are the bulk crystal's, as are the sizes of the errors in the later notes, though their warnings about the method hold for the layer too.", "The remaining notes are on the crystal's structure and ground state.", "r²SCAN+rVV10 can give a metal moments that are too large, or that the real one lacks, and can choose the wrong order."], "caution": "Some of these results are doubtful; see the notes after them.", "structure": {"free_layer": {"layer_group_in_its_standard_setting": "p112/m", "cell": {"a": 6.622, "b": 7.758, "gamma": 106.74}, "columns": ["element", "x", "y", "height_Å", "moment_within_its_sphere_μB"], "atoms": [["Sr", 0.2334, 0.3234, -1.849, 0.01], ["Sr", 0.7666, 0.6766, -1.849, 0.01], ["Sr", 0.3202, 0.754, 0.0, 0.02], ["Sr", 0.6798, 0.246, 0.0, 0.02], ["Sr", 0.2334, 0.3234, 1.849, 0.01], ["Sr", 0.7666, 0.6766, 1.849, 0.01], ["Ga", 0.0, 0.0, 0.0, -0.14], ["N", 0.5, 0.5, 0.0, 0.02]], "relaxed_in": "r²SCAN+rVV10"}, "bulk_crystal": {"cell": {"a": 7.736, "b": 11.959, "c": 6.937, "beta": 104.91}, "sites": [["Sr", "4i", 0.2364, 0, 0.6713], ["Sr", "8j", 0.1647, 0.3466, 0.7484], ["Ga", "2a", 0, 0, 0], ["N", "2d", 0, 0.5, 0.5]], "relaxed_in": "r²SCAN+rVV10", "starting_structure": "a calculated one from the Alexandria database"}}, "values": {"exfoliation_energy_meV_per_Å2": 48.9, "exfoliation_energy_meV_per_atom": 317, "layer_band_gap_eV": 0.0, "layer_states_at_fermi_level_per_eV_per_atom": 0.67, "layer_work_function_eV": 2.84, "layer_magnetic_order": "ferromagnetic", "layer_net_moment_μB_per_formula_unit": 0.67, "layer_thickness_between_outermost_nuclei_Å": 3.7, "layer_strain_when_freed_percent": {"least": -5.5, "greatest": 0.4}, "layer_spacing_in_the_crystal_Å": 5.98, "shortest_contact_between_layers_Å": 4.11}, "ground_state": {"method": "r²SCAN+rVV10", "program": "dft", "energy_above_hull_meV_per_atom": 85, "magnetic_order": "ferromagnetic", "kind_of_order_is_decided_in_this_method": false}, "notes_on_the_results": {"notes": ["Those differ slightly, which adds to the error of any difference between the runs, and can by itself fail a check.", "The shortest contact between the crystal's layers is Sr–Sr, which may be partly a chemical bond, unlike those in the van der Waals crystals of our tests.", "The remaining notes are on the crystal's structure and ground state.", "The magnetic order is undecided, since a rougher run with opposed spins, which are slight within the atomic spheres, ended near or below parallel spins and wasn't followed up."]}, "run_times": {"this_property": ["r²SCAN+rVV10 single point, 10 runs (8 atoms, 616 k-points, spin-polarised): 94 s to 3.3 min each on 16 vCPUs (AMD EPYC), summing to 24 min.", "r²SCAN+rVV10 single point, 3 runs (8 atoms, spin-polarised, cell with vacuum): from 1.8 min (63 k-points) to 8.2 min (56 k-points) on 16 vCPUs (AMD EPYC), summing to 14 min.", "r²SCAN+rVV10 relaxation in a fixed cell, with its SCF unconverged, 4 runs (8 atoms, 56 k-points, spin-polarised, cell with vacuum): from 4.8 min to 8.7 min (1 step) on 16 vCPUs (AMD EPYC), summing to 24 min.", "r²SCAN+rVV10 relaxation in a fixed cell, 9 runs (8 atoms, 56 k-points, spin-polarised, cell with vacuum): from 3.1 min (5 steps) to 21 min (6 steps) on 16 vCPUs, summing to 92 min.", "r²SCAN+rVV10 single point with band energies (8 atoms, 63 k-points, bands at 128 k-points, spin-polarised, cell with vacuum): 2.3 min on 16 vCPUs (AMD EPYC).", "Together these used 42 vCPU-hours."]}}